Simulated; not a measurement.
{"formula": "Nd3Zn11", "space_group": "Immm", "property": "plasma frequency and Fermi velocity", "method": {"name": "r²SCAN", "program": "Our DFT code and BoltzTraP2 26.3.1", "known_error": "In our tests on 28 metals, its plasma frequencies missed the measured ones by 13% in the median and were mostly too high, most of all in the magnets Fe and FeSn, at 1.7 and 2.6 times the measured."}, "notes": ["BoltzTraP2 interpolated the bands from 2349 irreducible k-points. The sums over the Fermi surface are at 300 K, without spin–orbit coupling. The plasma frequency is Drude's, unscreened. All electrons are taken to have one mean free path λ, which isn't calculated. Correlations that make electrons heavier are left out.", "The remaining notes are on the crystal's structure and ground state.", "Nd is calculated as trivalent, with its 4f electrons held in the core, so their moment and levels are left out. Its PAW file is pslibrary's, regenerated with an added f projector that was set by agreement with VASP."], "values": {"plasma_frequency_eV": 3.46, "rms_fermi_velocity_1e5_m_per_s": 4.29, "resistivity_times_mean_free_path_1e-16_ohm_m2": 20.5, "lowest_plasma_frequency_eV": 2.77, "highest_plasma_frequency_eV": 4.27, "resistivity_times_mean_free_path_along_best_axis_1e-16_ohm_m2": 14.1, "resistivity_times_mean_free_path_along_worst_axis_1e-16_ohm_m2": 31.9}, "structure": {"cell": {"a": 4.429, "b": 8.806, "c": 13.232}, "sites": [["Nd", "2a", 0, 0, 0], ["Nd", "4i", 0, 0, 0.2955], ["Zn", "2d", 0.5, 0, 0.5], ["Zn", "4h", 0, 0.1828, 0.5], ["Zn", "8l", 0, 0.2816, 0.1397], ["Zn", "8l", 0, 0.3587, 0.344]], "relaxed_in": "r²SCAN", "starting_structure": "a calculated one from the Materials Project"}, "ground_state": {"method": "r²SCAN", "program": "our DFT code", "energy_above_hull_meV_per_atom": 11, "magnetic_order_without_4f_moments": "none"}, "notes_on_the_results": {"notes": ["The plasma frequency is 4.27 eV along a, 3.16 along c and 2.77 along b, with a root mean square of 3.46. On their own k-mesh, these sums have 0.46 states per eV and atom at the Fermi level.", "The resistivity times λ is 14.1 × 10⁻¹⁶ Ω m² along a, 22.8 along c and 31.9 along b, with a harmonic mean of 20.5."]}, "run_times": {"this_property": ["Our DFT code, r²SCAN single point with band energies, 10 runs (14 atoms, 189 k-points): from 12 s (bands at 60 k-points) to 63 s (bands at 1,174 k-points) on 16 vCPUs (AMD EPYC), summing to 5.1 min.", "BoltzTraP2, band interpolation and Boltzmann transport, 5 runs (14 atoms, 7 bands): from 3 s (60 irreducible k-points) to 27 s (2,349 irreducible k-points) on 4 vCPUs (AMD EPYC), summing to 44 s.", "Together these used 85 vCPU-minutes."]}}